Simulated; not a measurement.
{"formula": "Cs2TlI3", "space_group": "Immm", "property": "band gap", "method": {"name": "HSE06, without phonons or spin–orbit coupling, but for the values that name the coupling", "program": "dft", "known_error": "In our tests on ten halides of Tl or Pb, HSE06 without spin–orbit coupling missed the measured gap by 0.3 eV on average, either way."}, "notes": ["The change that spin–orbit coupling makes to the gap is from HSE06 made self-consistent with it.", "In our tests on five halides of Tl or Pb, HSE06's gap with the coupling was 0.4 to 1.0 eV narrower than the measured one.", "Coordinates of k are in the reciprocal axes of the conventional cell."], "structure": {"cell": {"a": 5.222, "b": 7.447, "c": 15.826}, "sites": [["Cs", "4i", 0, 0, 0.329], ["Tl", "2a", 0, 0, 0], ["I", "2d", 0.5, 0, 0.5], ["I", "4j", 0.5, 0, 0.1502]], "relaxed_in": "r²SCAN+rVV10", "starting_structure": "a calculated one from the Alexandria database"}, "values": {"band_gap_eV": 4.13, "gap_type": "direct", "valence_top_at": "zone-boundary point k = (0.5, 0.5, 0)", "conduction_bottom_at": "zone-boundary point k = (0.5, 0.5, 0)", "least_direct_gap_eV": 4.13, "band_gap_with_spin_orbit_eV": 3.61, "gap_type_with_spin_orbit": "indirect", "least_direct_gap_with_spin_orbit_eV": 3.67}, "ground_state": {"method": "r²SCAN+rVV10", "program": "dft", "energy_above_hull_meV_per_atom": 51, "band_gap_eV": 3.7, "band_gap_with_spin_orbit_eV": 3.18, "magnetic_order": "none"}, "notes_on_the_results": {"notes": ["The valence bands are as high at a point near k = (0.3, 0.5, 0.5), to within 0.01 eV."]}, "run_times": {"this_property": ["HSE06 single point with band energies, 2 runs (6 atoms, 16 k-points): 5 s (bands at 2 k-points) and 7 s (bands at 5 k-points) on 16 vCPUs (AMD EPYC).", "HSE06+SOC single point with band energies (6 atoms, 16 k-points, bands at 2 k-points): 28 s on 16 vCPUs (AMD EPYC).", "Together these used 11 vCPU-minutes."]}}